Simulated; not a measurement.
{"formula": "RbTl2WF6", "space_group": "C2/m", "property": "relaxed structure and formation energy", "method": {"name": "r²SCAN+U (U = 3 eV on W)", "program": "dft", "known_error": "On oxides and halides with a U in our tests, it missed measured formation enthalpies by 0.03 eV per atom and volumes by 1% on average. Its competing phases and elements may have used any of our builds. Put on one zero, their energies agreed within 0.13 meV per atom in nine of ten, but about one magnetic run in fifty ended in another state."}, "notes": ["The values with spin–orbit coupling rest on a further run, with no atom moved and the spins started along c. All the others leave it out.", "The hull is built from a list of measured and predicted phases of these elements, in the same method. Most of those were relaxed by a learned potential and then loosely by DFT, which in a few left the potential's cell as it was.", "The energies of the metals with a U, and of O₂, F₂ and Cl₂, each have a shift that is fitted to measured formation enthalpies.", "In our tests on fluorides of Cr and Co, the method favoured the metal's higher valence by about 0.2 eV per metal atom, which bears on the energy above the hull.", "A label such as F1 counts that element's sites, in the structure's order.", "The formation energy is relative to bcc Rb, hcp Tl, W's fitted energy and F₂'s fitted energy.", "Our list of phases has no other structure of this formula, so none was compared.", "The formation energy isn't corrected for spin–orbit coupling.", "The gap in r²SCAN+U may be too narrow, but a U on Mo or W can also open a gap in a crystal that is really a metal.", "The magnetic orders were compared without spin–orbit coupling, which is strong on W, and can change which is lowest.", "r²SCAN+U can choose the wrong magnetic order, or give one to a crystal that really has none."], "caution": "Some of these results are doubtful; see the notes after them.", "structure": {"cell": {"a": 10.871, "b": 6.162, "c": 6.82, "beta": 121.43}, "sites": [["Rb", "2a", 0, 0, 0], ["Tl", "4i", 0.2371, 0, 0.7165], ["W", "2d", 0, 0.5, 0.5], ["F", "4i", 0.2962, 0, 0.2058], ["F", "8j", 0.0766, 0.27, 0.3651]], "relaxed_in": "r²SCAN+U (U = 3 eV on W)", "before_relaxation": {"source": "a calculated one from the Alexandria database", "space_group": "C2/m", "cell": {"a": 11.222, "b": 6.505, "c": 6.801, "beta": 122.99}, "sites": [["Rb", "2a", 0, 0, 0], ["Tl", "4i", 0.2421, 0, 0.7192], ["W", "2d", 0, 0.5, 0.5], ["F", "4i", 0.2952, 0, 0.1852], ["F", "8j", 0.0725, 0.2731, 0.3625]]}}, "values": {"formation_energy_eV_per_atom": -2.414, "energy_above_hull_meV_per_atom": 40, "band_gap_eV": 1.76, "gap_is_direct": false, "least_direct_gap_eV": 1.77, "density_g_per_cm3": 6.75, "volume_Å3_per_atom": 19.49, "magnetic_order": "ferromagnetic", "kind_of_order_is_decided_in_this_method": false, "net_moment_μB_per_formula_unit": 3.0, "band_gap_with_spin_orbit_eV": 1.55, "dimensions_of_bonding": 3, "is_polar": false, "nearest_neighbours_Å": {"W–F": 2.07, "Tl–F": 2.68, "Rb–F": 2.74}, "neighbours": {"Rb": "6 F (4 at 2.74 and 2 at 2.76 Å) [RbF₆ octahedron, angles 75 to 105°]", "Tl": "7 F at 2.68 to 3.18 Å [2 more F at 3.57 Å]", "W": "6 F (2 at 2.07 and 4 at 2.08 Å) [WF₆ octahedron, angles 86 to 94°]", "F1": "1 W at 2.07 Å, 1 Rb at 2.76 Å and 3 Tl (1 at 3.05 and 2 at 3.18 Å)", "F2": "1 W at 2.08 Å, 2 Tl at 2.68 and 2.76 Å and 1 Rb at 2.74 Å"}, "shortest_distances_of_other_pairs_Å": {"Tl–W": 3.79, "Rb–Tl": 3.95}, "lowest_mixture_of_other_formulas": [{"formula": "Rb2WF6", "space_group": "P-3m1", "share_of_atoms": 0.45, "formation_energy_eV_per_atom": -2.972, "structure_is_from": "our own calculations"}, {"formula": "Tl3WF7", "space_group": "R3m", "share_of_atoms": 0.275, "formation_energy_eV_per_atom": -2.34, "structure_is_from": "Alexandria"}, {"formula": "TlF", "space_group": "Pbcm", "share_of_atoms": 0.25, "formation_energy_eV_per_atom": -1.893, "structure_is_from": "the Materials Project"}, {"formula": "W", "share_of_atoms": 0.025}], "energy_above_that_mixture_meV_per_atom": 40}, "notes_on_the_results": {"notes": ["DFT reaches this structure both by itself and after a learned potential has taken the relaxation's first steps. No distortion of lower symmetry was looked for, except any that an order of spins or orbitals brings, so the crystal may be unstable against one.", "The lowest orders that were compared lie within 1 meV per magnetic atom of each other, so in this method the crystal would order only below about 10 K, if at all, unless other pairs of spins couple more strongly.", "Through its 7 F, Tl shares edges with 4 Tl and 3 W, and corners with 2 Tl and 1 W. Through its 6 F, W shares edges with 6 Tl, and corners with 2 Tl. That count leaves out Rb.", "The lowest calculated mixture of competing phases rests on the fitted energy of W, with which that metal's compounds are usually off by 0.1 eV for each of its atoms, and seldom by over 0.3. Alloys and other metal-rich compounds of W are left out in r²SCAN+U, and one of them might lower the mixture.", "The magnetic order is undecided, since the lowest states are too close to rank with confidence.", "The gap depends on the order: in r²SCAN+U and on the same k-points, another state, with opposed spins and no net moment, has a gap that is 0.07 eV wider.", "Occupations of the d shells' natural orbitals, out of 1 for each spin, with U = 3 eV on W: W, majority 0.99 × 3, 0.22, 0.21 and minority 0.20, 0.19, 0.09 × 2, 0.08.", "The band gap is indirect, from the zone-boundary point k = (0, 0, 0.5) to the zone-boundary point k = (1, 0, 0). Both edges of the gap belong to the majority spin. The least direct gap within one spin lies at the zone-boundary point k = (1, 0, 0). Here k is in the reciprocal axes of the conventional cell."]}, "run_times": {"relaxation_and_ground_state": ["The learned potential PET-MAD, first guess at the structure, which DFT may not use (10 atoms): 9 s on 4 vCPUs (AMD EPYC).", "r²SCAN+U single point, 10 runs: from 5 s (10 atoms, 36 k-points, light settings) to 10 s (20 atoms, 24 k-points, spin-polarised, light settings) on 4 vCPUs (AMD EPYC), summing to 72 s.", "r²SCAN+U single point, 4 runs (spin-polarised): from 6 s (20 atoms, 24 k-points, light settings) to 26 s (10 atoms, 200 k-points) on 16 vCPUs, summing to 67 s.", "r²SCAN+U relaxation (10 atoms, 100 k-points, spin-polarised, 8 steps): 13 s on 16 vCPUs (Intel Xeon).", "r²SCAN+U relaxation (10 atoms, 3×3×3 k-mesh, spin-polarised, 5 steps): 10 s on 4 vCPUs (AMD EPYC).", "r²SCAN+U single point with band energies, 2 runs (10 atoms, 200 k-points, spin-polarised): 19 s (bands at 20 k-points) and 20 s (bands at 104 k-points) on 16 vCPUs (Intel Xeon).", "r²SCAN+U single point with band energies (10 atoms, 36 k-points, bands at 12 k-points, spin-polarised): 8 s on 4 vCPUs (AMD EPYC).", "r²SCAN+U+SOC single point with band energies, 2 runs (10 atoms, 36 k-points): 20 s (with a search for the band edges over many further k-points) and 21 s (bands at 12 k-points) on 16 vCPUs (Intel Xeon).", "Together these used 49 vCPU-minutes."]}}